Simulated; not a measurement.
{"material": "Cd₀.₂₅Mg₀.₇₅Se/AlP₀.₁₂₅Sb₀.₈₇₅ on GaSb(110)", "family": "junctions between semiconductors of different families", "design": {"substrate": "GaSb", "face": "110", "first": "Cd0.25Mg0.75Se", "second": "AlP0.125Sb0.875"}, "junction": "Cd₀.₂₅Mg₀.₇₅Se/AlP₀.₁₂₅Sb₀.₈₇₅ on GaSb(110)", "substrate": "GaSb", "face": "110", "method": "VASP. Each layer is strained to the substrate's lattice and relaxed in r²SCAN+rVV10. Its band edges are HSE06's, plus the shift that spin–orbit coupling gives the valence edge in r²SCAN. A superlattice of the two, relaxed in r²SCAN, lines them up. An alloy's conduction edge is the centre of its lowest unfolded valley. Its valence edge comes from the centre of its cell's three top levels, split again by the standard three-band formula, with its parents' calculated splitting under this strain and the cell's own strength of spin–orbit coupling.", "check_against_measurements": {"summary": "Against 14 measured junctions between families, the barrier for holes missed by 0.38 eV on average and by up to 0.75. Ten have germanium or its tin alloy as one side, six of them from one laboratory, and all ten steps came out too large in size. Only two join a III–V to a II–VI, and both came out about 0.2 eV too small. The other two, with silicon and copper chloride, came out 0.6 eV too small, and silicon-rich layers were left out of these rules after that was seen. Ten were measured on (001), where the offset depends on the interface's make-up, and all were calculated on (110). Barriers for electrons missed by 0.34 on average, their changes were no better than predicting none, and the gaps weren't scored.", "properties": {"barrier for holes": {"bar": "missed, with values 0.38 eV off on average against a bar of 0.34, though its error in a change is 0.17 where predicting no change has 0.49", "least_change_taken_as_resolved": "0.65 eV"}}, "failed": {"barrier for electrons": "an error in a change of 0.34 eV, against a bar of 0.17 and 0.33 for predicting no change"}}, "limits": "The atoms are at rest and the interfaces abrupt. Each layer is taken as coherent and uniform, whether or not it could be grown so. This method's gaps are mostly too small, by up to about 0.3 eV in cubic III–V compounds, 0.5 in cubic II–VI ones and 0.9 in ZnO, so it can close a narrow gap that is really open. Real interfaces between families mix and dope each other, which is left out. Against the centre of the top levels in cells of 256 atoms, in r²SCAN without spin–orbit coupling, an alloy's valence edge was mostly within 0.04 eV, but up to 0.12 too low in alloys of very unlike anions, whose highest, partly localised level lay up to 0.18 above it. The small cell also mixes the valleys, so the conduction edge can lie 0.3 eV above the cell's lowest level, and is then uncertain by about 0.1.", "definition": "A barrier is the step in energy that a carrier meets in passing from the first layer into the second, as the mean of the superlattice's two interfaces. For electrons it is the second layer's conduction edge less the first's, and for holes the first layer's valence edge less the second's.", "barriers_eV": {"HSE06": {"electrons": 0.701, "holes": -1.795}, "HSE06 with spin–orbit coupling": {"electrons": 0.701, "holes": -1.9}}, "alignment_as_calculated": "of type II, with electrons in the first layer and holes in the second, whose edges lie 0.74 eV apart", "first_layer": {"material": "Cd0.25Mg0.75Se", "cell": "one special quasirandom structure of 32 atoms", "unstrained_a_by_Vegards_law_A": 5.979, "mean_strain_in_plane_percent": 2.17, "strain_along_growth_axis_percent": -1.97, "mean_tensile_stress_in_plane_GPa": 1.8, "mean_bond_lengths_A": {"Cd–Se": 2.665, "Mg–Se": 2.593}, "band_gap_eV": {"HSE06": 2.711, "HSE06 with spin–orbit coupling": 2.644}, "HSE06_valleys_above_conduction_edge_eV": {"Γ": [0.0], "X": [1.32, 1.32, 1.32], "Δ": [1.48, 1.49, 1.46], "L": [1.57, 1.59, 1.74, 1.76]}, "splitting_of_top_two_valence_bands_from_its_parents_under_this_strain_eV": 0.168, "small_cells_own_highest_level_above_the_valence_edge_eV": -0.007, "structure_before_relaxing": {"cell_A": [[8.639, 0.0, 0.0], [0.0, 12.218, 0.0], [0.0, 0.0, 8.347]], "symbols": ["Cd", "Se", "Cd", "Se", "Mg", "Se", "Mg", "Se", "Mg", "Se", "Cd", "Se", "Mg", "Se", "Mg", "Se", "Mg", "Se", "Cd", "Se", "Mg", "Se", "Mg", "Se", "Mg", "Se", "Mg", "Se", "Mg", "Se", "Mg", "Se"], "positions_A": [[0.0, 0.0, 1.043], [0.0, 1.527, 3.13], [2.16, 3.054, 3.13], [2.16, 4.582, 1.043], [0.0, 0.0, 5.217], [0.0, 1.527, 7.304], [2.16, 3.054, 7.304], [2.16, 4.582, 5.217], [0.0, 6.109, 1.043], [0.0, 7.636, 3.13], [2.16, 9.164, 3.13], [2.16, 10.691, 1.043], [0.0, 6.109, 5.217], [0.0, 7.636, 7.304], [2.16, 9.164, 7.304], [2.16, 10.691, 5.217], [4.32, 0.0, 1.043], [4.32, 1.527, 3.13], [6.48, 3.054, 3.13], [6.48, 4.582, 1.043], [4.32, 0.0, 5.217], [4.32, 1.527, 7.304], [6.48, 3.054, 7.304], [6.48, 4.582, 5.217], [4.32, 6.109, 1.043], [4.32, 7.636, 3.13], [6.48, 9.164, 3.13], [6.48, 10.691, 1.043], [4.32, 6.109, 5.217], [4.32, 7.636, 7.304], [6.48, 9.164, 7.304], [6.48, 10.691, 5.217]]}, "structure_after_relaxing": {"cell_A": [[8.639, 0.0, 0.0], [0.0, 12.218, 0.0], [0.0, 0.0, 8.289]], "symbols": ["Cd", "Se", "Cd", "Se", "Mg", "Se", "Mg", "Se", "Mg", "Se", "Cd", "Se", "Mg", "Se", "Mg", "Se", "Mg", "Se", "Cd", "Se", "Mg", "Se", "Mg", "Se", "Mg", "Se", "Mg", "Se", "Mg", "Se", "Mg", "Se"], "positions_A": [[-0.014, -0.041, 0.984], [-0.0, 1.512, 3.137], [2.168, 3.058, 3.112], [2.163, 4.648, 0.98], [-0.006, -0.034, 5.187], [-0.002, 1.608, 7.183], [2.184, 3.03, 7.252], [2.165, 4.655, 5.24], [-0.0, 6.095, 1.026], [-0.054, 7.606, 3.121], [2.157, 9.114, 3.127], [2.208, 10.7, 0.991], [-0.002, 6.097, 5.223], [0.003, 7.683, 7.266], [2.175, 9.128, 7.249], [2.16, 10.744, 5.236], [4.323, -0.023, 1.025], [4.322, 1.48, 3.11], [6.474, 3.062, 3.113], [6.478, 4.643, 0.976], [4.327, -0.034, 5.19], [4.323, 1.544, 7.252], [6.458, 3.03, 7.252], [6.476, 4.649, 5.245], [4.322, 6.096, 1.024], [4.374, 7.611, 3.109], [6.48, 9.14, 3.112], [6.422, 10.662, 1.029], [4.322, 6.095, 5.189], [4.32, 7.66, 7.247], [6.469, 9.131, 7.245], [6.481, 10.703, 5.182]]}}, "second_layer": {"material": "AlP0.125Sb0.875", "cell": "one special quasirandom structure of 32 atoms", "unstrained_a_by_Vegards_law_A": 6.077, "mean_strain_in_plane_percent": 0.53, "strain_along_growth_axis_percent": -0.35, "mean_tensile_stress_in_plane_GPa": 0.7, "mean_bond_lengths_A": {"Al–P": 2.451, "Al–Sb": 2.667}, "band_gap_eV": {"HSE06": 1.617, "HSE06 with spin–orbit coupling": 1.445}, "HSE06_valleys_above_conduction_edge_eV": {"X": [0.02, 0.02, 0.0], "Δ": [0.03, 0.05, 0.02], "L": [0.22, 0.21, 0.29, 0.31], "Γ": [0.53]}, "splitting_of_top_two_valence_bands_from_its_parents_under_this_strain_eV": 0.043, "small_cells_own_highest_level_above_the_valence_edge_eV": 0.015, "structure_before_relaxing": {"cell_A": [[8.639, 0.0, 0.0], [0.0, 12.218, 0.0], [0.0, 0.0, 8.567]], "symbols": ["Al", "P", "Al", "Sb", "Al", "Sb", "Al", "P", "Al", "Sb", "Al", "Sb", "Al", "Sb", "Al", "Sb", "Al", "Sb", "Al", "Sb", "Al", "Sb", "Al", "Sb", "Al", "Sb", "Al", "Sb", "Al", "Sb", "Al", "Sb"], "positions_A": [[0.0, 0.0, 1.071], [0.0, 1.527, 3.213], [2.16, 3.054, 3.213], [2.16, 4.582, 1.071], [0.0, 0.0, 5.354], [0.0, 1.527, 7.496], [2.16, 3.054, 7.496], [2.16, 4.582, 5.354], [0.0, 6.109, 1.071], [0.0, 7.636, 3.213], [2.16, 9.164, 3.213], [2.16, 10.691, 1.071], [0.0, 6.109, 5.354], [0.0, 7.636, 7.496], [2.16, 9.164, 7.496], [2.16, 10.691, 5.354], [4.32, 0.0, 1.071], [4.32, 1.527, 3.213], [6.48, 3.054, 3.213], [6.48, 4.582, 1.071], [4.32, 0.0, 5.354], [4.32, 1.527, 7.496], [6.48, 3.054, 7.496], [6.48, 4.582, 5.354], [4.32, 6.109, 1.071], [4.32, 7.636, 3.213], [6.48, 9.164, 3.213], [6.48, 10.691, 1.071], [4.32, 6.109, 5.354], [4.32, 7.636, 7.496], [6.48, 9.164, 7.496], [6.48, 10.691, 5.354]]}, "structure_after_relaxing": {"cell_A": [[8.639, 0.0, 0.0], [0.0, 12.218, 0.0], [0.0, 0.0, 8.564]], "symbols": ["Al", "P", "Al", "Sb", "Al", "Sb", "Al", "P", "Al", "Sb", "Al", "Sb", "Al", "Sb", "Al", "Sb", "Al", "Sb", "Al", "Sb", "Al", "Sb", "Al", "Sb", "Al", "Sb", "Al", "Sb", "Al", "Sb", "Al", "Sb"], "positions_A": [[0.026, 0.168, 1.235], [0.036, 1.582, 3.245], [2.022, 3.051, 3.349], [2.135, 4.532, 1.088], [0.004, 0.137, 5.203], [0.028, 1.562, 7.477], [2.144, 3.175, 7.334], [2.126, 4.532, 5.315], [0.007, 6.101, 1.069], [0.023, 7.595, 3.245], [2.158, 9.159, 3.213], [2.128, 10.742, 1.097], [0.151, 5.965, 5.349], [0.024, 7.596, 7.457], [2.136, 9.195, 7.495], [2.127, 10.74, 5.33], [4.301, 0.036, 1.08], [4.303, 1.587, 3.236], [6.64, 2.927, 3.229], [6.504, 4.541, 1.107], [4.322, -0.001, 5.345], [4.284, 1.576, 7.469], [6.484, 3.05, 7.489], [6.497, 4.557, 5.324], [4.311, 6.064, 1.09], [4.293, 7.594, 3.243], [6.479, 9.124, 3.236], [6.513, 10.738, 1.097], [4.155, 5.935, 5.326], [4.293, 7.595, 7.46], [6.502, 9.159, 7.471], [6.516, 10.739, 5.329]]}}, "superlattice_before_relaxing": {"cell_A": [[8.639, 0.0, 0.0], [0.0, 12.218, 0.0], [0.0, 0.0, 33.706]], "symbols": ["Cd", "Se", "Cd", "Se", "Mg", "Se", "Mg", "Se", "Mg", "Se", "Cd", "Se", "Mg", "Se", "Mg", "Se", "Mg", "Se", "Cd", "Se", "Mg", "Se", "Mg", "Se", "Mg", "Se", "Mg", "Se", "Mg", "Se", "Mg", "Se", "Cd", "Se", "Cd", "Se", "Mg", "Se", "Mg", "Se", "Mg", "Se", "Cd", "Se", "Mg", "Se", "Mg", "Se", "Mg", "Se", "Cd", "Se", "Mg", "Se", "Mg", "Se", "Mg", "Se", "Mg", "Se", "Mg", "Se", "Mg", "Se", "Al", "P", "Al", "Sb", "Al", "Sb", "Al", "P", "Al", "Sb", "Al", "Sb", "Al", "Sb", "Al", "Sb", "Al", "Sb", "Al", "Sb", "Al", "Sb", "Al", "Sb", "Al", "Sb", "Al", "Sb", "Al", "Sb", "Al", "Sb", "Al", "P", "Al", "Sb", "Al", "Sb", "Al", "P", "Al", "Sb", "Al", "Sb", "Al", "Sb", "Al", "Sb", "Al", "Sb", "Al", "Sb", "Al", "Sb", "Al", "Sb", "Al", "Sb", "Al", "Sb", "Al", "Sb", "Al", "Sb"], "positions_A": [[8.625, 12.177, 0.984], [8.639, 1.512, 3.137], [2.168, 3.058, 3.112], [2.163, 4.648, 0.98], [8.634, 12.184, 5.187], [8.637, 1.608, 7.183], [2.184, 3.03, 7.252], [2.165, 4.655, 5.24], [8.639, 6.095, 1.026], [8.585, 7.606, 3.121], [2.157, 9.114, 3.127], [2.208, 10.7, 0.991], [8.638, 6.097, 5.223], [0.003, 7.683, 7.266], [2.175, 9.128, 7.249], [2.16, 10.744, 5.236], [4.323, 12.195, 1.025], [4.322, 1.48, 3.11], [6.474, 3.062, 3.113], [6.478, 4.643, 0.976], [4.327, 12.184, 5.19], [4.323, 1.544, 7.252], [6.458, 3.03, 7.252], [6.476, 4.649, 5.245], [4.322, 6.096, 1.024], [4.374, 7.611, 3.109], [6.48, 9.14, 3.112], [6.422, 10.662, 1.029], [4.322, 6.095, 5.189], [4.32, 7.66, 7.247], [6.469, 9.131, 7.245], [6.481, 10.703, 5.182], [8.625, 12.177, 9.273], [8.639, 1.512, 11.426], [2.168, 3.058, 11.401], [2.163, 4.648, 9.268], [8.634, 12.184, 13.476], [8.637, 1.608, 15.472], [2.184, 3.03, 15.54], [2.165, 4.655, 13.529], [8.639, 6.095, 9.315], [8.585, 7.606, 11.41], [2.157, 9.114, 11.415], [2.208, 10.7, 9.28], [8.638, 6.097, 13.512], [0.003, 7.683, 15.555], [2.175, 9.128, 15.537], [2.16, 10.744, 13.525], [4.323, 12.195, 9.314], [4.322, 1.48, 11.399], [6.474, 3.062, 11.402], [6.478, 4.643, 9.265], [4.327, 12.184, 13.479], [4.323, 1.544, 15.54], [6.458, 3.03, 15.541], [6.476, 4.649, 13.534], [4.322, 6.096, 9.313], [4.374, 7.611, 11.398], [6.48, 9.14, 11.401], [6.422, 10.662, 9.318], [4.322, 6.095, 13.478], [4.32, 7.66, 15.536], [6.469, 9.131, 15.533], [6.481, 10.703, 13.471], [0.026, 0.168, 17.812], [0.036, 1.582, 19.822], [2.022, 3.051, 19.926], [2.135, 4.532, 17.666], [0.004, 0.137, 21.78], [0.028, 1.562, 24.054], [2.144, 3.175, 23.911], [2.126, 4.532, 21.892], [0.007, 6.101, 17.646], [0.023, 7.595, 19.822], [2.158, 9.159, 19.79], [2.128, 10.742, 17.674], [0.151, 5.965, 21.926], [0.024, 7.596, 24.034], [2.136, 9.195, 24.072], [2.127, 10.74, 21.907], [4.301, 0.036, 17.657], [4.303, 1.587, 19.813], [6.64, 2.927, 19.806], [6.504, 4.541, 17.684], [4.322, 12.217, 21.922], [4.284, 1.576, 24.047], [6.484, 3.05, 24.066], [6.497, 4.557, 21.902], [4.311, 6.064, 17.667], [4.293, 7.594, 19.821], [6.479, 9.124, 19.813], [6.513, 10.738, 17.674], [4.155, 5.935, 21.904], [4.293, 7.595, 24.037], [6.502, 9.159, 24.048], [6.516, 10.739, 21.906], [0.026, 0.168, 26.376], [0.036, 1.582, 28.387], [2.022, 3.051, 28.49], [2.135, 4.532, 26.23], [0.004, 0.137, 30.345], [0.028, 1.562, 32.619], [2.144, 3.175, 32.476], [2.126, 4.532, 30.457], [0.007, 6.101, 26.21], [0.023, 7.595, 28.386], [2.158, 9.159, 28.355], [2.128, 10.742, 26.239], [0.151, 5.965, 30.491], [0.024, 7.596, 32.599], [2.136, 9.195, 32.637], [2.127, 10.74, 30.472], [4.301, 0.036, 26.221], [4.303, 1.587, 28.378], [6.64, 2.927, 28.37], [6.504, 4.541, 26.249], [4.322, 12.217, 30.486], [4.284, 1.576, 32.611], [6.484, 3.05, 32.63], [6.497, 4.557, 30.466], [4.311, 6.064, 26.232], [4.293, 7.594, 28.385], [6.479, 9.124, 28.378], [6.513, 10.738, 26.239], [4.155, 5.935, 30.468], [4.293, 7.595, 32.602], [6.502, 9.159, 32.613], [6.516, 10.739, 30.471]]}, "superlattice_after_relaxing": {"cell_A": [[8.639, 0.0, 0.0], [0.0, 12.218, 0.0], [0.0, 0.0, 33.706]], "symbols": ["Cd", "Se", "Cd", "Se", "Mg", "Se", "Mg", "Se", "Mg", "Se", "Cd", "Se", "Mg", "Se", "Mg", "Se", "Mg", "Se", "Cd", "Se", "Mg", "Se", "Mg", "Se", "Mg", "Se", "Mg", "Se", "Mg", "Se", "Mg", "Se", "Cd", "Se", "Cd", "Se", "Mg", "Se", "Mg", "Se", "Mg", "Se", "Cd", "Se", "Mg", "Se", "Mg", "Se", "Mg", "Se", "Cd", "Se", "Mg", "Se", "Mg", "Se", "Mg", "Se", "Mg", "Se", "Mg", "Se", "Mg", "Se", "Al", "P", "Al", "Sb", "Al", "Sb", "Al", "P", "Al", "Sb", "Al", "Sb", "Al", "Sb", "Al", "Sb", "Al", "Sb", "Al", "Sb", "Al", "Sb", "Al", "Sb", "Al", "Sb", "Al", "Sb", "Al", "Sb", "Al", "Sb", "Al", "P", "Al", "Sb", "Al", "Sb", "Al", "P", "Al", "Sb", "Al", "Sb", "Al", "Sb", "Al", "Sb", "Al", "Sb", "Al", "Sb", "Al", "Sb", "Al", "Sb", "Al", "Sb", "Al", "Sb", "Al", "Sb", "Al", "Sb"], "positions_A": [[8.633, 12.149, 0.832], [8.642, 1.294, 3.155], [2.166, 2.833, 3.033], [2.159, 4.53, 0.918], [8.634, 11.991, 5.223], [8.639, 1.41, 7.227], [2.17, 2.855, 7.222], [2.165, 4.453, 5.181], [8.633, 5.972, 1.086], [8.578, 7.439, 3.192], [2.159, 8.922, 3.113], [2.193, 10.562, 0.994], [8.638, 5.899, 5.247], [0.001, 7.487, 7.282], [2.163, 8.934, 7.238], [2.16, 10.553, 5.234], [4.326, 12.055, 1.025], [4.32, 1.264, 3.165], [6.476, 2.826, 3.121], [6.471, 4.507, 1.024], [4.327, 11.989, 5.252], [4.323, 1.376, 7.279], [6.473, 2.846, 7.245], [6.476, 4.456, 5.236], [4.318, 6.0, 1.052], [4.384, 7.441, 3.177], [6.483, 8.965, 3.096], [6.446, 10.503, 0.983], [4.323, 5.905, 5.235], [4.32, 7.478, 7.279], [6.478, 8.942, 7.229], [6.481, 10.518, 5.173], [8.629, 12.0, 9.349], [8.642, 1.307, 11.538], [2.171, 2.867, 11.39], [2.162, 4.46, 9.254], [8.633, 11.968, 13.609], [8.637, 1.421, 15.642], [2.163, 2.886, 15.549], [2.168, 4.479, 13.516], [8.639, 5.911, 9.326], [8.589, 7.421, 11.417], [2.167, 8.926, 11.386], [2.215, 10.518, 9.261], [8.638, 5.896, 13.498], [-0.001, 7.54, 15.525], [2.155, 9.028, 15.57], [2.164, 10.549, 13.497], [4.332, 12.011, 9.32], [4.321, 1.273, 11.424], [6.473, 2.859, 11.376], [6.482, 4.457, 9.254], [4.333, 11.964, 13.504], [4.327, 1.401, 15.516], [6.482, 2.887, 15.507], [6.478, 4.472, 13.488], [4.325, 5.913, 9.335], [4.381, 7.412, 11.438], [6.482, 8.947, 11.39], [6.425, 10.47, 9.309], [4.328, 5.913, 13.535], [4.328, 7.53, 15.594], [6.492, 9.059, 15.576], [6.484, 10.511, 13.442], [0.018, 0.291, 17.874], [0.038, 1.781, 19.814], [2.021, 3.265, 19.965], [2.132, 4.654, 17.692], [0.002, 0.319, 21.761], [0.025, 1.753, 24.027], [2.144, 3.364, 23.924], [2.128, 4.729, 21.921], [0.004, 6.215, 17.607], [0.027, 7.779, 19.753], [2.16, 9.365, 19.778], [2.12, 10.899, 17.636], [0.152, 6.16, 21.887], [0.024, 7.786, 24.007], [2.137, 9.383, 24.08], [2.129, 10.922, 21.911], [4.313, 0.15, 17.664], [4.301, 1.789, 19.764], [6.643, 3.136, 19.803], [6.512, 4.657, 17.624], [4.322, 12.406, 21.878], [4.284, 1.76, 24.018], [6.481, 3.242, 24.069], [6.496, 4.75, 21.906], [4.321, 6.158, 17.667], [4.291, 7.777, 19.766], [6.479, 9.313, 19.828], [6.525, 10.898, 17.692], [4.154, 6.129, 21.871], [4.293, 7.786, 24.008], [6.501, 9.347, 24.063], [6.514, 10.921, 21.923], [0.021, 0.351, 26.335], [0.032, 1.769, 28.326], [2.022, 3.232, 28.483], [2.134, 4.726, 26.235], [-0.003, 0.333, 30.266], [0.014, 1.779, 32.491], [2.171, 3.329, 32.443], [2.125, 4.717, 30.454], [0.005, 6.296, 26.192], [0.02, 7.786, 28.375], [2.156, 9.356, 28.384], [2.127, 10.927, 26.251], [0.152, 6.166, 30.488], [0.029, 7.709, 32.646], [2.148, 9.278, 32.612], [2.124, 10.938, 30.517], [4.3, 0.221, 26.199], [4.302, 1.765, 28.36], [6.636, 3.114, 28.38], [6.502, 4.732, 26.256], [4.32, 12.431, 30.495], [4.269, 1.717, 32.672], [6.44, 3.209, 32.637], [6.492, 4.748, 30.488], [4.311, 6.258, 26.201], [4.289, 7.786, 28.351], [6.474, 9.319, 28.407], [6.51, 10.921, 26.255], [4.148, 6.122, 30.422], [4.285, 7.708, 32.57], [6.488, 9.217, 32.572], [6.511, 10.93, 30.519]]}, "run_times": ["r²SCAN+rVV10 relaxation of a strained layer in VASP, 2 runs (32 atoms): 1,502 to 4,572 s each on 16 vCPUs (AMD EPYC).", "r²SCAN and HSE06 levels of a strained layer in VASP, 2 runs (32 atoms): 845 to 1,683 s each on 16 vCPUs (AMD EPYC).", "r²SCAN levels of a strained layer, without and with spin–orbit coupling, in VASP, 2 runs (32 atoms): 563 to 873 s each on 16 vCPUs (Intel Xeon).", "r²SCAN relaxation of the superlattice in VASP (128 atoms): 2,324 s on 60 vCPUs (AMD EPYC)."]}